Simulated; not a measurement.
{"formula": "MnFeCo2Ga4", "space_group": "C2/m", "property": "orbital make-up of the electronic states", "method": {"name": "r²SCAN, with Löwdin's projections of the states", "program": "our DFT code", "known_error": "In our tests on 61 crystals, our DFT code and VASP agreed within 0.05 eV on a centre and 1 point on a share nine times in ten, but another choice of orbitals often changes a share by 10 to 60% of itself, and typically moves a centre by 0.1 eV, or by 0.3 for an early metal's d and 0.7 for a metal's p."}, "notes": ["Our DFT code projects the states on free atoms' orbitals, made orthogonal by Löwdin's method, and our own script averages over energy, so counts and shares are approximate.", "A shell's centre is the mean energy of the middle 80% of its filled states, over all its element's atoms, and its marks are the means around their 10% and 90% points. Its count includes its share of the bonds, so a formally empty shell has one too.", "Energies are from the Fermi level, and states are counted down to −12 eV, or −17 for Ga 4s and Ga 4p. A shell may have gaps between its marks, so its centre is a mean and needn't be a level. Weight in a distant band can pull a mark far out, and the centre too.", "Densities of states are of both spins, and are converged to about 5%, except beside narrow peaks and in dips. Those at the Fermi level are averaged over about 0.1 eV, so beside a steep edge they take in its tail.", "The rest of the states lies in shells that aren't named, such as most elements' outer s, or in no orbital, as between the atoms. Most metals' empty p shells aren't projected on, so their neighbours' counts and shares take in part of that weight.", "The remaining notes are on the crystal's structure and ground state.", "r²SCAN puts the magnetic metals Cr, Fe and Co too low in energy beside many of their compounds, so one that has been made can seem unstable, most of all where that element is among its competing phases.", "r²SCAN can give a metal moments that are too large, or that the real one lacks, and can choose the wrong order."], "caution": "The crystal's structure or ground state is in some doubt; see the notes after the results.", "structure": {"cell": {"a": 8.17, "b": 3.759, "c": 7.507, "beta": 117.43}, "sites": [["Mn", "2a", 0, 0, 0], ["Fe", "2c", 0, 0, 0.5], ["Co", "4i", 0.4954, 0, 0.2548], ["Ga", "4i", 0.248, 0, 0.3763], ["Ga", "4i", 0.2515, 0, 0.8733]], "relaxed_in": "r²SCAN", "starting_structure": "a calculated one from the Alexandria database"}, "values": {"filled_shells": {"Mn 3d": {"electrons_per_atom": 5.7, "centre_eV": -2.84, "lower_mark_eV": -4.8, "upper_mark_eV": -1.1}, "Fe 3d": {"electrons_per_atom": 6.7, "centre_eV": -2.97, "lower_mark_eV": -4.9, "upper_mark_eV": -0.9}, "Co 3d": {"electrons_per_atom": 7.9, "centre_eV": -2.28, "lower_mark_eV": -4.1, "upper_mark_eV": -0.8}, "Ga 4s": {"electrons_per_atom": 1.1, "centre_eV": -7.74, "lower_mark_eV": -11.0, "upper_mark_eV": -3.5}, "Ga 4p": {"electrons_per_atom": 2.5, "centre_eV": -4.49, "lower_mark_eV": -9.2, "upper_mark_eV": -1.1}}, "states_at_the_fermi_level_per_eV_per_atom": 0.3, "mean_states_per_eV_per_atom_in_ranges_from_the_fermi_level": {"−1.5 to 0 eV": 0.65, "−0.3 to 0 eV": 0.38, "0 to 0.3 eV": 0.32, "0 to 1.5 eV": 0.63}, "shares_at_the_fermi_level_percent": {"Co 3d": 37, "Fe 3d": 25, "Ga 4p": 16, "Mn 3d": 14, "Ga 4s": 2, "the rest": 6}, "states_at_the_fermi_level_per_eV_per_atom_of_its_element": {"Mn 3d": 0.33, "Fe 3d": 0.6, "Co 3d": 0.44, "Ga 4s": 0.01, "Ga 4p": 0.095}}, "ground_state": {"method": "r²SCAN", "program": "our DFT code", "energy_above_hull_meV_per_atom": 92, "magnetic_order": "antiferromagnetic"}, "notes_on_the_results": {"notes": ["Within 1.5 eV of the Fermi level the density of states, per eV and atom and averaged over about 0.1 eV, is highest (1.08) at the lower end of that range. Within 1.5 eV of the Fermi level it is lowest (0.29) at −0.05 eV.", "The remaining notes are on the crystal's structure and ground state.", "The crystal's relaxation began in space group R-3m with 8 atoms in the primitive cell, and didn't keep that symmetry.", "Against the structure on which the magnetic orders were first compared, the lowest one's relaxation strains the crystal by up to 18.5% and shifts atoms by up to 0.06 Å."]}, "run_times": {"this_property": ["Our DFT code, r²SCAN single point with density of states (16 atoms, 300 k-points, 1,620-point k-mesh for the density of states, spin-polarised): 2.4 min on 16 vCPUs (Intel Xeon)."]}}